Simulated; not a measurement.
{"formula": "MnTe", "space_group": "Fm-3m", "property": "dielectric response", "method": {"name": "r²SCAN+rVV10 finite displacements for the vibrations and the Born charges, by forces and Berry phases, and HSE06 perturbation theory for the electronic permittivity, at 0 K, in its magnetic order and averaged over that order's domains", "program": "dft", "known_error": "In our tests of this method on magnetic insulators in which HSE06 gave a value, most of them with a U, the electronic permittivity was typically 5% from the measured one (12 crystals, whose mean errors reached 10%), and the static one typically 7% (15, many measured at room temperature, whose mean errors reached 21%)."}, "notes": ["Perturbation theory here doesn't take r²SCAN with spin, so the electronic permittivity is HSE06's, on the same structure.", "The indices and the reflectance, at normal incidence, hold well below the gap and above the vibrations, and the polarisability is by Clausius and Mossotti's relation.", "The listed frequencies are harmonic, at Γ and transverse, with each degenerate set given once. Stability away from Γ wasn't calculated.", "The values leave out spin–orbit coupling.", "The remaining notes are on the crystal's structure and ground state.", "A real form can lie above another if it is made at high pressure or temperature. DFT can also misrank two forms, as r²SCAN puts rutile above anatase, and hcp Co above bcc.", "Without a U, the gap in r²SCAN+rVV10 of a compound with moments on an open d shell can be several times too narrow.", "With spin–orbit coupling a gap in r²SCAN+rVV10 is usually too narrow, so it needn't be nearer the real one than the gap without.", "r²SCAN+rVV10 can choose the wrong magnetic order, or give one to a crystal that really has none."], "caution": "Some of these results are doubtful; see the notes after them.", "structure": {"cell": {"a": 5.793}, "sites": [["Mn", "4a", 0, 0, 0], ["Te", "4b", 0.5, 0.5, 0.5]], "relaxed_in": "r²SCAN+rVV10", "starting_structure": "a calculated one from the Materials Project"}, "values": {"static_permittivity": 25.5, "electronic_permittivity": 10.4, "ionic_permittivity": 15.1, "refractive_index": 3.22, "principal_refractive_indices": [3.222, 3.222, 3.222], "birefringence": 0.0, "reflectance_below_the_gap": 0.277, "electronic_polarisability_Å3_per_formula_unit": 8.79, "static_permittivity_tensor": [[25.5, 0, 0], [0, 25.5, 0], [0, 0, 25.5]], "electronic_permittivity_tensor": [[10.4, 0, 0], [0, 10.4, 0], [0, 0, 10.4]], "born_charges_e": [{"site": "Mn", "mean": 2.91}, {"site": "Te", "mean": -2.91}], "infrared_active_frequencies_cm-1": [122], "permittivity_that_each_adds": [15.1], "other_optical_frequencies_cm-1": [], "highest_polar_longitudinal_frequency_cm-1": 190}, "measured": ["Measured on MnTe (hexagonal, P63/mmc): electronic permittivity 11.5 (single crystal, 300 K, unpolarised light, Kramers-Kronig of IR reflectance).", "Measured on MnTe (F-43m): highest zone-centre phonon 190 cm⁻¹ (film, 17 K, Raman scattering).", "Measured on MnTe (P63/mmc): refractive index 3.26 (at 589 nm).", "Measured on MnTe (hexagonal, P63/mmc): static permittivity 19.3 (single crystal, 300 K, unpolarised light, Kramers-Kronig of IR reflectance)."], "ground_state": {"method": "r²SCAN+rVV10", "program": "dft", "energy_above_hull_meV_per_atom": 57, "magnetic_order": "antiferromagnetic"}, "notes_on_the_results": {"notes": ["The ions' part of the static permittivity comes from the vibration at 122 cm⁻¹, whose kinetic energy is 70% Mn and 30% Te.", "Where the gap without exact exchange is narrow or closed, as it is here, HSE06's electronic permittivity can be far off.", "Whether it has a gap depends on its magnetic state, since it is a metal in at least one other that was tried.", "The structure's symmetry forbids piezoelectricity.", "For comparison, the crystal was relaxed again and calculated wholly in PBEsol, with a U of 3.9 eV on Mn, without dispersion forces. Its volume there is 2.3% larger. That gives a mean electronic permittivity of 11.98 and a static one of 27.1, with the lowest vibration at 119 cm⁻¹. That relaxation, and any run in PBEsol with phonons or Berry phases, count in this record's times, but not in its values.", "The remaining notes are on the crystal's structure and ground state.", "The crystal lies 57 meV per atom above another structure of this formula, one from our own calculations in space group P4/nmm.", "Another structure of this formula, a measured one (COD 1537607) in space group P6_3/mmc, lies 45 meV per atom below the crystal."]}, "run_times": {"this_property": ["r²SCAN+rVV10 finite-difference Γ-point phonons with their ground state (4 atoms, 256 k-points, spin-polarised): 69 s on 16 vCPUs (AMD EPYC).", "r²SCAN+rVV10 single point with Berry-phase polarisation (4 atoms, 9×9×9 k-mesh, spin-polarised): 38 s on 4 vCPUs (AMD EPYC).", "r²SCAN+rVV10 single point with Berry-phase polarisation, 2 runs (4 atoms, 9×9×9 k-mesh, spin-polarised): 43 to 44 s each on 16 vCPUs (AMD EPYC).", "HSE06 single point (4 atoms, 108 k-points, spin-polarised): 17 s on 16 vCPUs (AMD EPYC).", "HSE06 DFPT permittivity and Born charges with their ground state (4 atoms, 108 k-points, 864-point k-mesh for the field's response in a reduced basis, 1,176-point k-mesh for the sum of the electric susceptibility, 3×3×3 k-mesh for the exact exchange in that response, spin-polarised): 7.0 min on 32 vCPUs (AMD EPYC).", "PBEsol+U single point, 6 runs (4 atoms, spin-polarised): from 5 s (108 k-points) to 8 s (500 k-points) on 4 vCPUs (AMD EPYC), summing to 38 s.", "PBEsol+U search for the lowest filling of the orbitals, 2 runs (4 atoms, 36 k-points, spin-polarised, light settings): 4 s each on 4 vCPUs (AMD EPYC).", "PBEsol+U relaxation (4 atoms, 196 k-points, spin-polarised, 4 steps): 8 s on 4 vCPUs (AMD EPYC).", "PBEsol+U single point with band energies, 3 runs (4 atoms, 500 k-points, spin-polarised): from 10 s (bands at 19 k-points) to 18 s (bands at 151 k-points) on 4 vCPUs (AMD EPYC), summing to 39 s.", "PBEsol+U DFPT Γ-point phonons, permittivity and Born charges with their ground state (4 atoms, 256 k-points, 864-point k-mesh for the field's response in a reduced basis, 2,592-point k-mesh for the sum of the electric susceptibility, spin-polarised): 2.3 min on 16 vCPUs (AMD EPYC).", "Together these used 5.3 vCPU-hours."]}}